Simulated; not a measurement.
{"stack_from_the_bottom_up": "Ru(0001) | LaSi2(100)", "subject": "The electrical resistance and the adhesion of a clean, sharp join of two conductors, as at the floor of a via in a chip's wiring.", "series": ["Sharp joins with Ru(0001) (what changes is the other conductor, and with it the match of the lattices)", "Sharp joins with LaSi2(100) (what changes is the other conductor, and with it the match of the lattices)"], "method": {"structure": "Plane-wave PAW r²SCAN in our DFT code, at 0 K, with a smooth cutoff centred on 450 eV and no spin–orbit coupling. The slab has 243 atoms and 185 Å², with vacuum beyond it and a dipole correction. Its crystals share one plane lattice, at which each bulk was relaxed along the normal. Each lead's outer planes keep that bulk's spacing, and the upper ones move as one block. The rest was relaxed with 6 k-points in the plane and 0.2 eV of Gaussian smearing, with spin. The candidate forms were ranked without spin, and only the lowest few were tried with it.", "search": "The learned potentials PET-MAD-XS and PET-MAD proposed forms, in 360 relaxations and short anneals. Those varied each crystal's translation and twin, and the number of each lead's atoms at its face (by whole formula units), which come from or go to its bulk. 2 of 2 independent searches ended within 0.01 J/m² of PET-MAD's lowest. r²SCAN relaxed 8 forms, and the lowest that kept both leads' crystals whole is given, whose start PET-MAD had put 0.02 J/m² over its own. The faces, their terminations and orientation, and the repeat were chosen, and not searched. The interfaces were kept sharp, so mixing and reaction weren't tried.", "resistance": "Landauer transmission at zero bias between two semi-infinite perfect crystals, from plane-wave PAW DFT in our DFT code, in r²SCAN, PBEsol and LAK (the meta-GGA of Lebeda, Aschebrock and Kümmel), all on one structure. The junction's potential comes from a slab of 483 atoms, with about 15 Å or more of each crystal, k-points that span 38 Å or more, a Gaussian smearing of 0.1 eV and no search for lower electronic states. Each crystal's potential comes from a bulk run of its own. The plane waves fade out smoothly around 450 eV in r²SCAN, 360 eV in PBEsol and 570 eV in LAK. The conductance per area, G, is averaged over the electrons' energies at 300 K, with the atoms at rest, and is summed over 34 inequivalent k-points in r²SCAN, on a fixed mesh of 8×8. With G₁ and G₂ the perfect crystals' ballistic conductances, the specific resistance is 1/G − (1/G₁ + 1/G₂)/2, a formula that takes the arriving electrons' directions to be randomised. 1 fΩ m² is 10⁻¹⁵ Ω m².", "adhesion": "The work of adhesion parts two materials. A bare lead is left with a perfect, pure face, for which any atoms come from or go to its bulk. Each half keeps the stack's plane lattice, and was shaken and relaxed by r²SCAN, with no search for reconstructions. The energies are single points with 10 k-points and 0.15 eV of smearing, extrapolated to none, each with a search for lower electronic states, which tries other magnetic orders in r²SCAN only. PBEsol and RPBE use r²SCAN's structures, scaled evenly to their own mean volume of the two leads."}, "checks_and_errors": {"resistance": "This method missed its lab check. On sharp joins of 27 pairs of elemental metals, the main method differed from the resistances measured in cold, mostly sputtered multilayers by a factor of 1.8 on average, with 16 too high, and several off by over threefold. A magnet counted by a quarter of the sum of its two spins' resistances. Without the 4 pairs that mix most in those samples the mean factor was 1.6. Where two pairs' measurements differ by over 75%, it ordered them rightly 83% of the time. Through a layer of h-BN it was many orders of magnitude under the one measurement, whose transferred sheet may not have been in clean contact. We found no usable measurement for a conducting liner, a residue or a compound's join. As a second code, SIESTA with TBtrans repeated 88 of our smaller junctions in PBEsol, on the same structures and by the same formula. Of those, 53 had a liner or residue, and 81 were drawn at random. It gave no result on 2 more. It hadn't finished 2 more. Our DFT code's whole resistance differed from SIESTA's by a median 1.9%, and by at most 17%.", "adhesion": "Works of adhesion missed our lab check, on 12 similar pairs, nearly all with Cu. Clean cells at 0 K differed from the measurements, most of which were made hot, by 99% of their size on average (10 too high).", "our_tests_of_these_stacks": "In 12 stacks, longer leads with refined k-points moved the resistance by under 4%, but by 9% through graphene. In eight, denser k-points moved the work by under 1%. Relaxing 4 Å more of each lead moved the work by up to 3%, and the resistance by up to 4% in six joins and by 5, 9 and 21% through three crystalline films. In 12 joins drawn at random, a search of twice the effort from another seed found a form over 0.01 J/m² lower once, by 0.02 J/m². Another orientation can change both values far more. ", "limits": "A real join is often rough, mixed or contaminated. A small repeat has no widely spaced misfit dislocations, and fixes the crystals' orientation and strain."}, "layers_in_r²SCAN": {"lower Ru": {"crystal": "hcp", "surface_cells": 30, "principal_strains_in_the_plane_percent": [-1.3, -1.4], "strain_along_the_normal_percent": 0.7}, "upper LaSi2": {"crystal": "ThSi2 type", "surface_cells": 3, "principal_strains_in_the_plane_percent": [1.5, 1.3], "strain_along_the_normal_percent": -1.2, "least_angle_between_its_closest_rows_and_those_of_the_crystal_below_deg": 26}, "atoms_added_to_the_lower_and_the_upper_lead's_perfect_face": [0, 3]}, "resistance": {"by_method": {"r²SCAN": {"specific_resistance_fOhm_m2": 2.9, "conductance_per_fOhm_m2": 0.2421, "perfect_crystal's_ballistic_conductance_per_fOhm_m2": {"lower Ru": 1.72, "upper LaSi2": 0.535}, "percent_of_channels_reflected": {"lower Ru": 85.9, "upper LaSi2": 54.7}, "percent_that_must_reflect_for_want_of_a_channel_at_the_same_wavevector_of_this_cell": {"lower Ru": 69.0, "upper LaSi2": 0.0}, "change_in_the_resistance_on_every_other_k_point_percent": 0.1}, "PBEsol": {"specific_resistance_fOhm_m2": 2.7, "conductance_per_fOhm_m2": 0.2557, "perfect_crystal's_ballistic_conductance_per_fOhm_m2": {"lower Ru": 1.71, "upper LaSi2": 0.546}, "percent_of_channels_reflected": {"lower Ru": 85.0, "upper LaSi2": 53.1}, "percent_that_must_reflect_for_want_of_a_channel_at_the_same_wavevector_of_this_cell": {"lower Ru": 68.0, "upper LaSi2": 0.0}, "change_in_the_resistance_on_every_other_k_point_percent": -0.6}, "LAK": {"specific_resistance_fOhm_m2": 2.98, "conductance_per_fOhm_m2": 0.2377, "perfect_crystal's_ballistic_conductance_per_fOhm_m2": {"lower Ru": 1.72, "upper LaSi2": 0.533}, "percent_of_channels_reflected": {"lower Ru": 86.2, "upper LaSi2": 55.4}, "percent_that_must_reflect_for_want_of_a_channel_at_the_same_wavevector_of_this_cell": {"lower Ru": 69.0, "upper LaSi2": 0.0}, "change_in_the_resistance_on_every_other_k_point_percent": 0.5}}, "range_across_methods_as_percent_of_their_mean": 9.7, "what_it_adds_to_a_via_of_10_by_10_nm_in_r²SCAN_ohm": 29.0, "specific_resistance_if_the_join_scattered_every_electron_at_random_from_r²SCAN's_leads_fOhm_m2": 1.23}, "adhesion": {"lower Ru | upper LaSi2": {"work_of_adhesion_J_m2": {"r²SCAN": 2.94, "PBEsol": 3.14, "RPBE": 2.43}, "work_functions_of_the_parted_faces_in_r²SCAN_eV": {"lower half": 5.01, "upper half": 3.64}}}, "other_low_forms": [{"r²SCAN_energy_over_the_given_form_J_m2": 0.006, "atoms_added_to_the_lower_and_the_upper_lead's_perfect_face": [0, 0], "r²SCAN_specific_resistance_fOhm_m2": 2.52}], "with_copper_for_comparison": {"Cu(111) | Ru(0001)": {"specific_resistance_fOhm_m2": {"r²SCAN": 1.05, "PBEsol": 1.06, "LAK": 1.04}, "work_of_adhesion_J_m2": {"r²SCAN": 3.33, "PBEsol": 3.56, "RPBE": 2.57}}, "Cu(111) | LaSi2(100)": {"specific_resistance_fOhm_m2": {"r²SCAN": 1.47, "PBEsol": 1.42, "LAK": 1.5}, "work_of_adhesion_J_m2": {"r²SCAN": 1.97, "PBEsol": 2.15, "RPBE": 1.45}}}, "bonds_and_charges_in_r²SCAN": {"lower Ru | upper LaSi2": {"about": "The upper LaSi2's first layer here also takes in atoms from beneath its outermost ones, and the spacing counts from the mean height of them all.", "their_ranges_of_heights_A": [0.4, 1.15], "pairs_of_the_two_materials": {"Ru-Si": {"shortest_A": 2.34, "within_3.07_A": {"per_nm2": 22.7, "mean_A": 2.45}}, "Ru-La": {"shortest_A": 2.55, "within_3.48_A": {"per_nm2": 7.0, "mean_A": 3.1}}}, "atoms_at_the_interface": {"lower Ru": {"Ru": {"atoms": 30, "mean_bader_charge_e": -0.27, "mean_hirshfeld_moment_muB": 0.0}}, "upper LaSi2": {"La": {"atoms": 7, "mean_bader_charge_e": 1.38, "mean_hirshfeld_moment_muB": 0.0}, "Si": {"atoms": 14, "mean_bader_charge_e": -0.06, "mean_hirshfeld_moment_muB": 0.0}}}}, "the leads' deeper relaxed planes": {"lower Ru": {"Ru": {"atoms": 60, "mean_bader_charge_e": 0.01, "mean_hirshfeld_moment_muB": 0.0}}, "upper LaSi2": {"La": {"atoms": 12, "mean_bader_charge_e": 1.42, "mean_hirshfeld_moment_muB": 0.0}, "Si": {"atoms": 24, "mean_bader_charge_e": -0.76, "mean_hirshfeld_moment_muB": 0.0}}}, "net_bader_charge_e_per_nm2": {"lower Ru": -4.1, "upper LaSi2": 4.1}}, "notes": ["r²SCAN found moments of up to 0.5 μB in the stack and 0.5 μB in the upper half, counting the slab's far faces.", "PBEsol found moments of up to 0.4 μB in the stack and 0.4 μB in the upper half, counting the slab's far faces.", "RPBE found moments of up to 0.4 μB in the stack and 0.4 μB in the upper half, counting the slab's far faces."], "structure": {"about": "The relaxed slab. Its first 60 atoms and its next 36 are perfect crystal, which the lower and the upper lead continue.", "cell_A": [[13.3251, 0.0, 0.0], [0.0, 13.8736, 0.0], [0.0, 0.0, 33.0]], "atoms_A": [["Ru", 0.0, 0.0, 8.647], ["Ru", 11.993, 2.313, 8.647], ["Ru", 10.66, 4.625, 8.647], ["Ru", 9.328, 6.937, 8.647], ["Ru", 7.995, 9.25, 8.647], ["Ru", 6.663, 11.562, 8.647], ["Ru", 5.33, 0.0, 8.647], ["Ru", 3.998, 2.313, 8.647], ["Ru", 2.665, 4.625, 8.647], ["Ru", 1.333, 6.937, 8.647], ["Ru", 0.0, 9.25, 8.647], ["Ru", 11.993, 11.562, 8.647], ["Ru", 10.66, 0.0, 8.647], ["Ru", 9.328, 2.313, 8.647], ["Ru", 7.995, 4.625, 8.647], ["Ru", 6.663, 6.937, 8.647], ["Ru", 5.33, 9.25, 8.647], ["Ru", 3.998, 11.562, 8.647], ["Ru", 2.665, 0.0, 8.647], ["Ru", 1.333, 2.313, 8.647], ["Ru", 0.0, 4.625, 8.647], ["Ru", 11.993, 6.937, 8.647], ["Ru", 10.66, 9.25, 8.647], ["Ru", 9.328, 11.562, 8.647], ["Ru", 7.995, 0.0, 8.647], ["Ru", 6.663, 2.313, 8.647], ["Ru", 5.33, 4.625, 8.647], ["Ru", 3.998, 6.937, 8.647], ["Ru", 2.665, 9.25, 8.647], ["Ru", 1.333, 11.562, 8.647], ["Ru", 1.333, 13.102, 6.5], ["Ru", 0.0, 1.541, 6.5], ["Ru", 11.993, 3.853, 6.5], ["Ru", 10.66, 6.166, 6.5], ["Ru", 9.328, 8.478, 6.5], ["Ru", 7.995, 10.79, 6.5], ["Ru", 6.663, 13.102, 6.5], ["Ru", 5.33, 1.541, 6.5], ["Ru", 3.998, 3.853, 6.5], ["Ru", 2.665, 6.166, 6.5], ["Ru", 1.333, 8.478, 6.5], ["Ru", 0.0, 10.79, 6.5], ["Ru", 11.993, 13.102, 6.5], ["Ru", 10.66, 1.541, 6.5], ["Ru", 9.328, 3.853, 6.5], ["Ru", 7.995, 6.166, 6.5], ["Ru", 6.663, 8.478, 6.5], ["Ru", 5.33, 10.79, 6.5], ["Ru", 3.998, 13.102, 6.5], ["Ru", 2.665, 1.541, 6.5], ["Ru", 1.333, 3.853, 6.5], ["Ru", 0.0, 6.166, 6.5], ["Ru", 11.993, 8.478, 6.5], ["Ru", 10.66, 10.79, 6.5], ["Ru", 9.328, 13.102, 6.5], ["Ru", 7.995, 1.541, 6.5], ["Ru", 6.663, 3.853, 6.5], ["Ru", 5.33, 6.166, 6.5], ["Ru", 3.998, 8.478, 6.5], ["Ru", 2.665, 10.79, 6.5], ["La", 4.442, 3.533, 24.231], ["La", 8.884, 3.533, 24.231], ["La", 0.0, 3.533, 24.231], ["La", 6.663, 0.047, 24.231], ["La", 11.104, 0.047, 24.231], ["La", 2.221, 0.047, 24.231], ["Si", 6.663, 5.828, 24.231], ["Si", 11.104, 5.828, 24.231], ["Si", 2.221, 5.828, 24.231], ["Si", 4.442, 9.272, 24.231], ["Si", 8.884, 9.272, 24.231], ["Si", 0.0, 9.272, 24.231], ["Si", 6.663, 8.182, 24.231], ["Si", 11.104, 8.182, 24.231], ["Si", 2.221, 8.182, 24.231], ["Si", 4.442, 11.626, 24.231], ["Si", 8.884, 11.626, 24.231], ["Si", 0.0, 11.626, 24.231], ["La", 6.663, 10.47, 26.392], ["La", 11.104, 10.47, 26.392], ["La", 2.221, 10.47, 26.392], ["La", 8.884, 6.984, 26.392], ["La", 0.0, 6.984, 26.392], ["La", 4.442, 6.984, 26.392], ["Si", 8.884, 12.765, 26.392], ["Si", 0.0, 12.765, 26.392], ["Si", 4.442, 12.765, 26.392], ["Si", 6.663, 2.335, 26.392], ["Si", 11.104, 2.335, 26.392], ["Si", 2.221, 2.335, 26.392], ["Si", 8.884, 1.245, 26.392], ["Si", 0.0, 1.245, 26.392], ["Si", 4.442, 1.245, 26.392], ["Si", 6.663, 4.689, 26.392], ["Si", 11.104, 4.689, 26.392], ["Si", 2.221, 4.689, 26.392], ["Ru", 1.326, 13.042, 15.104], ["Ru", -0.001, 1.544, 15.2], ["Ru", 12.023, 3.887, 15.118], ["Ru", 10.677, 6.178, 15.129], ["Ru", 9.343, 8.519, 15.061], ["Ru", 8.031, 10.793, 15.126], ["Ru", 6.661, 13.098, 15.03], ["Ru", 5.359, 1.573, 15.081], ["Ru", 4.054, 3.864, 15.088], ["Ru", 2.647, 6.178, 15.128], ["Ru", 1.41, 8.436, 15.103], ["Ru", -0.001, 10.819, 15.049], ["Ru", 11.997, 13.042, 15.103], ["Ru", 10.659, 1.546, 15.255], ["Ru", 9.27, 3.863, 15.087], ["Ru", 8.012, 6.141, 15.016], ["Ru", 6.662, 8.537, 15.066], ["Ru", 5.292, 10.792, 15.126], ["Ru", 3.991, 13.065, 14.996], ["Ru", 2.665, 1.546, 15.257], ["Ru", 1.301, 3.887, 15.117], ["Ru", 0.0, 6.171, 14.977], ["Ru", 11.912, 8.436, 15.103], ["Ru", 10.645, 10.768, 14.97], ["Ru", 9.334, 13.063, 14.999], ["Ru", 7.964, 1.572, 15.081], ["Ru", 6.662, 3.871, 14.857], ["Ru", 5.313, 6.141, 15.016], ["Ru", 3.981, 8.519, 15.062], ["Ru", 2.679, 10.768, 14.971], ["Ru", 0.0, 0.004, 12.962], ["Ru", 11.991, 2.312, 12.99], ["Ru", 10.662, 4.621, 12.966], ["Ru", 9.344, 6.947, 12.957], ["Ru", 7.999, 9.246, 12.949], ["Ru", 6.662, 11.54, 12.951], ["Ru", 5.321, 0.012, 12.916], ["Ru", 3.979, 2.311, 12.946], ["Ru", 2.663, 4.621, 12.965], ["Ru", 1.324, 6.934, 12.942], ["Ru", 0.0, 9.25, 12.963], ["Ru", 11.99, 11.555, 12.909], ["Ru", 10.682, 0.02, 12.93], ["Ru", 9.346, 2.31, 12.947], ["Ru", 8.014, 4.634, 12.865], ["Ru", 6.663, 6.945, 12.934], ["Ru", 5.325, 9.246, 12.949], ["Ru", 3.993, 11.543, 12.896], ["Ru", 2.642, 0.02, 12.929], ["Ru", 1.333, 2.312, 12.989], ["Ru", 0.0, 4.637, 12.913], ["Ru", 12.0, 6.933, 12.941], ["Ru", 10.655, 9.246, 12.931], ["Ru", 9.332, 11.543, 12.895], ["Ru", 8.004, 0.012, 12.917], ["Ru", 6.662, 2.298, 12.869], ["Ru", 5.311, 4.634, 12.865], ["Ru", 3.982, 6.947, 12.958], ["Ru", 2.669, 9.245, 12.932], ["Ru", 1.335, 11.555, 12.91], ["Ru", 1.325, 13.11, 10.798], ["Ru", 0.0, 1.546, 10.809], ["Ru", 11.991, 3.848, 10.8], ["Ru", 10.659, 6.161, 10.806], ["Ru", 9.326, 8.476, 10.789], ["Ru", 7.992, 10.79, 10.801], ["Ru", 6.662, 13.101, 10.804], ["Ru", 5.32, 1.542, 10.781], ["Ru", 3.984, 3.85, 10.786], ["Ru", 2.666, 6.161, 10.806], ["Ru", 1.327, 8.475, 10.799], ["Ru", 0.0, 10.784, 10.786], ["Ru", 11.999, 13.11, 10.798], ["Ru", 10.668, 1.547, 10.793], ["Ru", 9.341, 3.849, 10.786], ["Ru", 7.999, 6.18, 10.784], ["Ru", 6.662, 8.481, 10.796], ["Ru", 5.333, 10.791, 10.801], ["Ru", 3.992, 13.107, 10.788], ["Ru", 2.656, 1.548, 10.793], ["Ru", 1.333, 3.847, 10.8], ["Ru", 0.0, 6.162, 10.776], ["Ru", 11.997, 8.475, 10.799], ["Ru", 10.663, 10.789, 10.775], ["Ru", 9.333, 13.108, 10.789], ["Ru", 8.005, 1.541, 10.781], ["Ru", 6.663, 3.858, 10.765], ["Ru", 5.325, 6.18, 10.783], ["Ru", 3.998, 8.476, 10.79], ["Ru", 2.661, 10.789, 10.775], ["La", 10.934, 10.667, 17.823], ["La", 2.392, 10.664, 17.824], ["La", 6.661, 10.086, 17.928], ["La", 0.0, 6.606, 17.853], ["La", 6.662, 3.849, 17.41], ["La", 9.287, 7.078, 17.909], ["Si", -0.002, 13.752, 17.06], ["Si", 5.184, 12.578, 16.991], ["Si", 8.137, 12.579, 16.991], ["Si", 10.59, 13.732, 16.958], ["Si", 4.066, 2.261, 17.067], ["Si", 6.66, 0.736, 16.99], ["Si", 1.297, 2.384, 17.172], ["Si", 2.734, 13.728, 16.958], ["Si", 12.026, 2.384, 17.172], ["Si", 10.616, 4.548, 16.983], ["Si", 2.707, 4.547, 16.983], ["Si", 9.257, 2.262, 17.066], ["La", 0.0, 3.518, 19.972], ["La", 4.257, 3.632, 19.999], ["La", 9.068, 3.632, 20.0], ["La", 2.161, 0.066, 19.928], ["La", 6.661, 13.747, 19.828], ["La", 11.164, 0.069, 19.926], ["Si", 2.128, 5.86, 20.083], ["Si", 6.662, 5.801, 19.818], ["Si", 11.197, 5.86, 20.082], ["Si", 0.0, 9.295, 19.878], ["Si", 4.404, 9.26, 20.03], ["Si", 8.924, 9.261, 20.031], ["Si", 2.124, 8.215, 20.039], ["Si", 6.663, 8.135, 20.178], ["Si", 11.2, 8.216, 20.039], ["Si", 0.0, 11.648, 19.931], ["Si", 4.439, 11.606, 20.032], ["Si", 8.887, 11.608, 20.032], ["La", 2.201, 10.49, 22.136], ["La", 6.662, 10.468, 22.15], ["La", 11.122, 10.49, 22.137], ["La", 4.414, 6.972, 22.147], ["La", 8.914, 6.973, 22.148], ["La", 0.0, 7.007, 22.166], ["Si", 4.424, 12.775, 22.133], ["Si", 8.901, 12.776, 22.134], ["Si", 0.0, 12.761, 22.101], ["Si", 2.202, 2.329, 22.059], ["Si", 6.663, 2.323, 21.952], ["Si", 11.128, 2.33, 22.061], ["Si", 4.436, 1.252, 21.996], ["Si", 8.884, 1.253, 21.994], ["Si", 0.0, 1.243, 22.061], ["Si", 2.186, 4.673, 22.159], ["Si", 6.664, 4.681, 22.055], ["Si", 11.139, 4.673, 22.158], ["Si", 6.662, 6.909, 16.779], ["La", 4.037, 7.078, 17.908], ["Si", -0.002, 9.269, 16.797]]}, "run_times": ["r²SCAN relaxation of a bulk crystal, in our DFT code, 2 runs (2 to 6 atoms): 7 to 74 s each on 8 vCPUs (AMD EPYC).", "r²SCAN relaxation of the bulk crystals on their common plane lattice, in our DFT code (6 atoms): 88 s on 16 vCPUs (AMD EPYC).", "search for the stack's forms with the learned potentials PET-MAD-XS and PET-MAD, 2 runs (240 atoms): 1,248 to 1,266 s each on 16 vCPUs (Intel Xeon).", "r²SCAN relaxation of the stack, in our DFT code, 8 runs (237 to 243 atoms): 1,384 to 4,653 s each on 32 vCPUs (AMD EPYC, AMD EPYC 9755, Intel Xeon).", "r²SCAN single point of a strained bulk crystal, in our DFT code, 2 runs (2 to 6 atoms): 43 to 632 s each on 16 vCPUs (Intel Xeon).", "r²SCAN single point, in our DFT code, 6 runs (90 to 243 atoms): 65 to 268 s each on one H100.", "r²SCAN relaxation of the stack, in our DFT code, 2 runs (240 to 243 atoms): 62 to 71 s each on one H100.", "r²SCAN relaxation of one of the parted halves, in our DFT code, 2 runs (90 to 150 atoms): 18 to 23 s each on one H100.", "PBEsol relaxation of a bulk crystal, in our DFT code (2 atoms): 10 s on 8 vCPUs (AMD EPYC).", "PBEsol relaxation of a bulk crystal, in our DFT code (6 atoms): 42 s on 16 vCPUs (AMD EPYC).", "PBEsol single point, in our DFT code, 3 runs (90 to 243 atoms): 23 to 61 s each on one H100.", "RPBE relaxation of a bulk crystal, in our DFT code (2 atoms): 7 s on 8 vCPUs (AMD EPYC).", "RPBE relaxation of a bulk crystal, in our DFT code (6 atoms): 127 s on 16 vCPUs (Intel Xeon).", "RPBE single point, in our DFT code, 3 runs (90 to 243 atoms): 22 to 65 s each on one H100.", "r²SCAN relaxation of one of the parted halves, in our DFT code (90 atoms): 364 s on 16 vCPUs (Intel Xeon).", "r²SCAN single point, in our DFT code (90 atoms): 3,193 s on 16 vCPUs (Intel Xeon).", "PBEsol single point of a strained bulk crystal, in our DFT code, in which at least one calculation stopped for want of memory, 2 runs: 224 to 287 s each on 16 vCPUs (Intel Xeon).", "PBEsol single point of a strained bulk crystal, in our DFT code (6 atoms): 21 s on one H100.", "RPBE single point of a strained bulk crystal, in our DFT code, in which at least one calculation stopped for want of memory, 2 runs: 652 to 670 s each on 16 vCPUs (Intel Xeon).", "RPBE single point of a strained bulk crystal, in our DFT code (6 atoms): 239 s on 32 vCPUs (Intel Xeon).", "r²SCAN transmission in our DFT code, 2 runs (480 to 483 atoms): 761 to 791 s each on one H100.", "PBEsol transmission in our DFT code (483 atoms): 588 s on one H100.", "LAK transmission in our DFT code (483 atoms): 1,264 s on one H100."]}